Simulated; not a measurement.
{"formula": "Ca3Ni6PdB2", "space_group": "R-3m", "property": "orbital make-up of the electronic states", "method": {"name": "r²SCAN, with Löwdin's projections of the states", "program": "our DFT code", "known_error": "In our tests on 61 crystals, our DFT code and VASP agreed within 0.05 eV on a centre and 1 point on a share nine times in ten, but another choice of orbitals often changes a share by 10 to 60% of itself, and typically moves a centre by 0.1 eV, or by 0.3 for an early metal's d and 0.7 for a metal's p."}, "notes": ["Our DFT code projects the states on free atoms' orbitals, made orthogonal by Löwdin's method, and our own script averages over energy, so counts and shares are approximate.", "A shell's centre is the mean energy of the middle 80% of its filled states, over all its element's atoms, and its marks are the means around their 10% and 90% points. Its count includes its share of the bonds, so a formally empty shell has one too.", "Energies are from the Fermi level, and states are counted down to −12 eV, or −17 for B 2p. A shell may have gaps between its marks, so its centre is a mean and needn't be a level. Weight in a distant band can pull a mark far out, and the centre too.", "Densities of states are of both spins, and are converged to about 5%, except beside narrow peaks and in dips. Those at the Fermi level are averaged over about 0.1 eV, so beside a steep edge they take in its tail.", "The rest of the states lies in shells that aren't named, such as most elements' outer s, or in no orbital, as between the atoms. Most metals' empty p shells aren't projected on, so their neighbours' counts and shares take in part of that weight.", "The empty d shell of Ca is projected on for the shares, and not for the counts.", "The d shell of Ca is wide enough to take in part of the neighbours' states, so its weight at the Fermi level can be too high."], "values": {"filled_shells": {"Ni 3d": {"electrons_per_atom": 8.9, "centre_eV": -2.03, "lower_mark_eV": -3.8, "upper_mark_eV": -1.0}, "Pd 4d": {"electrons_per_atom": 9.5, "centre_eV": -3.26, "lower_mark_eV": -3.9, "upper_mark_eV": -1.6}, "B 2p": {"electrons_per_atom": 2.8, "centre_eV": -4.32, "lower_mark_eV": -6.1, "upper_mark_eV": -1.5}}, "states_at_the_fermi_level_per_eV_per_atom": 0.2, "mean_states_per_eV_per_atom_in_ranges_from_the_fermi_level": {"−1.5 to 0 eV": 1.2, "−0.3 to 0 eV": 0.21, "0 to 0.3 eV": 0.29, "0 to 1.5 eV": 0.42}, "shares_at_the_fermi_level_percent": {"Ni 3d": 40, "Ca 3d": 16, "B 2p": 15, "Pd 4d": 4, "the rest": 25}, "states_at_the_fermi_level_per_eV_per_atom_of_its_element": {"Ca 3d": 0.13, "Ni 3d": 0.16, "Pd 4d": 0.089, "B 2p": 0.18}}, "structure": {"cell": {"a": 5.12, "c": 21.647}, "sites": [["Ca", "3a", 0, 0, 0], ["Ca", "6c", 0, 0, 0.1435], ["Ni", "18h", 0.1642, 0.8358, 0.3957], ["Pd", "3b", 0, 0, 0.5], ["B", "6c", 0, 0, 0.3314]], "relaxed_in": "r²SCAN", "starting_structure": "a calculated one from the Open Quantum Materials Database"}, "ground_state": {"method": "r²SCAN", "program": "our DFT code", "energy_above_hull_meV_per_atom": 0, "magnetic_order": "none"}, "notes_on_the_results": {"notes": ["Within 1.5 eV of the Fermi level the density of states, per eV and atom and averaged over about 0.1 eV, is highest (2.83) at −1.25 eV. It stays above half of that from −2.68 to −1.02 eV, which reaches beyond those 1.5 eV. Within 1.5 eV of the Fermi level it is lowest (0.17) at −0.10 eV."]}, "run_times": {"this_property": ["Our DFT code, r²SCAN single point with density of states, 2 runs (12 atoms, 8×8×8 k-mesh, 15×15×15 k-mesh for the density of states): 27 to 30 s each on 16 vCPUs (AMD EPYC).", "Of these, the runs added for the analysis of the shells (methods run: r²SCAN) used 8.0 vCPU-minutes.", "Of these, the runs added for the analysis of the Fermi level (methods run: r²SCAN) used 7.2 vCPU-minutes.", "A calculation may also rest on runs that weren't added for it."]}}